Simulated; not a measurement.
{"material": "amorphous HfAl₂O₅", "defect": "Ti in place of Hf", "method": "These results are calculated by density functional theory, in the hybrid HSE06 unless a key names another functional. The film is modelled by 6 periodic cells, with no surface, which were chosen from 8 for a low energy and a wide gap. First the learned potential PET-MAD-S 1.6 quenched them from the melt at about 70 K/ps, with springs to keep hot anions from pairing. r²SCAN then aged each by keeping whichever of over 100 local disturbances lowered it, and r²SCAN+rVV10 relaxed it to zero stress. Plain r²SCAN then relaxed its atoms once more. Each site is a random Hf atom of a cell. The film only relaxes about the defect, and isn't melted or annealed with it, so an impurity that was there during growth may be bonded otherwise. Our plane-wave PAW DFT code relaxed each charge at fixed volume and spin, first in r²SCAN (500 eV) from distorted starts and from the neighbouring charges' structures, and then in HSE06 (450 eV) from the best of those, at the k-point (¼, ¼, ¼), with Γ too for the band edges. Spin–orbit coupling and zero-point motion are left out. Charged cells have Kumagai and Oba's correction, and vertical levels that of Gake et al., both in our own code, with the film's dielectric constants from perturbation theory in r²SCAN, at Γ in one to three of its cells.", "known_error": "In our tests, mostly on vacancies, H and main-group guests in oxides and nitrides, a site's thermodynamic level in HSE06 moved by 0.05 eV in VASP at the same structures (root mean square), by 0.2 in a cell four times as large, and by 0.2 with 60% more starts, which moved a mean of six sites by 0.1. Most hardly moved, and a few by 1 eV or more. Those starts moved HSE06's vertical levels by 0.4 eV, and formation energies in both HSE06 and r²SCAN by 0.2, apart from two sites in Si₃N₄. Where we compared them, HSE06's gaps of such cells lay from about 1.5 eV under measured ones (SiO₂ and AlN) to about 1 over (Nb₂O₅), so whether a level near an edge is in a real film's gap isn't settled.", "check_against_measurements": "In HSE06, eleven vertical levels in amorphous oxides were 0.9 eV from measured absorption, photoemission and detrapping energies (root mean square), which misses our bar of 0.6, though an absorption also has the attraction that these leave out. The error in a change was 1.2 eV, against 2.1 for predicting none. HSE06's thermodynamic levels in two silicate glasses failed against redox potentials in melts: under 80% of pairs were in order, and changes were worse than predicting none. A melt compensates each charge and these cells don't, and the errors follow the defect's charge, by about 1 eV for each unit.", "definitions": "A level is the Fermi level at which two relaxed charges are equal in energy, whatever barrier lies between them. A vertical level keeps the atoms of its first charge, and has no attraction between electron and hole. Each method's edges are its own highest filled and lowest empty levels of the same cell with nothing added. They can be tail states, and they and the film's own traps can lie on the miscoordinated atoms that a fast quench leaves. U is the level at which a charge gains an electron less that at which it loses one. It is given only at sites where every carrier is on or beside the defect, and the spin on the Ti changes in both steps with no bond between anions made or broken, so its mean needn't be the difference of the mean levels. A carrier counts as spread if under about half of it lies in a sphere of 15 atoms' volume. So small a cell can't hold a shallow, hydrogen-like state. A state with no unpaired electron is spin-restricted. Each method has its own state of each charge, which is the lowest that it found, except that one with a spread carrier has to be 0.7 eV lower to count, and one with a carrier trapped elsewhere 0.5 eV. Charges that weren't tried can be lower, as the film itself can trap further carriers. A bond is any contact within 0.45 Å of the covalent radii's sum that no third atom bridges at over 80°. Formation energies have the Fermi level at the method's own valence edge, and exchange atoms with ω-Ti and hcp Hf. They leave out what the glass itself gained, where undoing the defect shows a gain. If the Ti held all the change, its formal valence would be the charge plus 4.", "charges_tried": ["+1", "0", "−1", "−2"], "sites": 6, "levels": [{"charges": "+1/0", "above_valence_edge_in_hse06_ev": {"mean": 1.01, "standard_deviation": 0.36, "sites": 6}, "below_conduction_edge_in_hse06_ev": {"mean": 4.72, "standard_deviation": 0.29, "sites": 6}, "above_valence_edge_by_site_in_hse06_ev": [1.19, 1.65, 0.82, 0.79, 0.69, 0.94], "above_valence_edge_where_all_carriers_are_on_or_beside_the_defect_in_hse06_ev": {"mean": 0.69, "sites": 1}, "above_valence_edge_in_r2scan_ev": {"mean": 0.27, "standard_deviation": 0.33, "sites": 6}, "notes_on_hse06": ["At 5 of the 6 sites a carrier lies mainly on the film's atoms beyond the defect's first neighbours at charge +1, in a trap that the film has anyway or that the defect made.", "At 1 of the 6 sites the spin changes on the atoms beside the Ti, and hardly on the Ti itself."]}, {"charges": "0/−1", "above_valence_edge_in_hse06_ev": {"mean": 3.71, "standard_deviation": 0.35, "sites": 6}, "below_conduction_edge_in_hse06_ev": {"mean": 2.02, "standard_deviation": 0.47, "sites": 6}, "above_valence_edge_by_site_in_hse06_ev": [3.31, 3.94, 3.26, 3.74, 3.92, 4.09], "above_valence_edge_in_r2scan_ev": {"mean": 3.18, "standard_deviation": 0.33, "sites": 6}}, {"charges": "−1/−2", "above_valence_edge_in_hse06_ev": {"mean": 5.26, "standard_deviation": 0.26, "sites": 6}, "below_conduction_edge_in_hse06_ev": {"mean": 0.47, "standard_deviation": 0.3, "sites": 6}, "above_valence_edge_by_site_in_hse06_ev": [5.16, 5.51, 4.98, 4.96, 5.44, 5.5], "above_valence_edge_where_all_carriers_are_on_or_beside_the_defect_in_hse06_ev": {"mean": 5.32, "standard_deviation": 0.24, "sites": 5}, "above_valence_edge_in_r2scan_ev": {"mean": 4.38, "standard_deviation": 0.23, "sites": 6}, "notes_on_hse06": ["At 1 of the 6 sites a carrier lies mainly on the film's atoms beyond the defect's first neighbours at charge −2, in a trap that the film has anyway or that the defect made."]}], "vertical_levels": [{"from_charge": "+1", "to_charge": "0", "above_valence_edge_in_hse06_ev": {"mean": 2.46, "sites": 1}, "below_conduction_edge_in_hse06_ev": {"mean": 3.28, "sites": 1}, "above_valence_edge_by_site_in_hse06_ev": [null, null, null, null, 2.46, null], "notes_on_hse06": ["At 5 of the 6 sites there is no value, as a carrier lay away from the defect, the orbital nearest the gap wasn't the defect's, the changed state wasn't found on it, or a calculation failed. The mean leaves such sites out."]}, {"from_charge": "0", "to_charge": "−1", "above_valence_edge_in_hse06_ev": {"mean": 5.17, "standard_deviation": 0.52, "sites": 6}, "below_conduction_edge_in_hse06_ev": {"mean": 0.56, "standard_deviation": 0.57, "sites": 6}, "above_valence_edge_by_site_in_hse06_ev": [4.78, 5.35, 4.59, 5.0, 6.06, 5.27], "notes_on_hse06": ["At 1 of the 6 sites it lies within the conduction band."]}, {"from_charge": "−1", "to_charge": "0", "above_valence_edge_in_hse06_ev": {"mean": 2.51, "standard_deviation": 0.37, "sites": 6}, "below_conduction_edge_in_hse06_ev": {"mean": 3.22, "standard_deviation": 0.49, "sites": 6}, "above_valence_edge_by_site_in_hse06_ev": [2.03, 2.72, 2.08, 2.54, 2.8, 2.89]}, {"from_charge": "−1", "to_charge": "−2", "above_valence_edge_in_hse06_ev": {"mean": 6.36, "standard_deviation": 0.19, "sites": 3}, "below_conduction_edge_in_hse06_ev": {"mean": -0.49, "standard_deviation": 0.15, "sites": 3}, "above_valence_edge_by_site_in_hse06_ev": [6.35, 6.55, 6.17, null, null, null], "notes_on_hse06": ["At 3 of the 6 sites it lies within the conduction band.", "At 3 of the 6 sites there is no value, as a carrier lay away from the defect, the orbital nearest the gap wasn't the defect's, the changed state wasn't found on it, or a calculation failed. The mean leaves such sites out."]}, {"from_charge": "−2", "to_charge": "−1", "above_valence_edge_in_hse06_ev": {"mean": 4.08, "standard_deviation": 0.27, "sites": 5}, "below_conduction_edge_in_hse06_ev": {"mean": 1.69, "standard_deviation": 0.36, "sites": 5}, "above_valence_edge_by_site_in_hse06_ev": [3.93, 4.38, 3.76, null, 4.0, 4.35], "notes_on_hse06": ["At 1 of the 6 sites there is no value, as a carrier lay away from the defect, the orbital nearest the gap wasn't the defect's, the changed state wasn't found on it, or a calculation failed. The mean leaves such sites out."]}], "u_by_charge_in_hse06_ev": {"−1": {"mean": 1.61, "standard_deviation": 0.17, "sites": 5}}, "states_in_hse06": [{"charge": "+1", "sites_by_where_its_carriers_lie": {"some trapped elsewhere in the film": 5, "on or beside the defect": 1}, "sites_where_it_is_the_lowest_of_the_charges_tried_somewhere_in_the_gap": 6, "sites_by_unpaired_electrons": {"1": 6}, "sites_by_element_with_most_spin": {"O": 6}, "the_guests_spin_and_bonds_are_of": "the 1 of these sites with no carrier elsewhere", "spin_on_the_added_Ti_where_the_state_has_unpaired_electrons": {"mean": -0.03, "sites": 1}, "bonds_of_the_added_Ti": {"O": {"mean_number": 6.0, "mean_length_angstrom": 1.95}}, "formation_energy_in_r2scan_ev": {"mean": 1.35, "standard_deviation": 0.61, "sites": 6}}, {"charge": "0", "sites_where_it_is_the_lowest_of_the_charges_tried_somewhere_in_the_gap": 6, "sites_by_unpaired_electrons": {"0": 6}, "bonds_of_the_added_Ti": {"O": {"mean_number": 6.2, "mean_length_angstrom": 2.03}}, "formation_energy_in_r2scan_ev": {"mean": 1.62, "standard_deviation": 0.46, "sites": 6}}, {"charge": "−1", "sites_by_where_its_carriers_lie": {"on or beside the defect": 6}, "sites_where_it_is_the_lowest_of_the_charges_tried_somewhere_in_the_gap": 6, "sites_by_unpaired_electrons": {"1": 6}, "sites_by_element_with_most_spin": {"Ti": 6}, "spin_on_the_added_Ti_where_the_state_has_unpaired_electrons": {"mean": 0.9, "standard_deviation": 0.03, "sites": 6}, "bonds_of_the_added_Ti": {"O": {"mean_number": 6.5, "mean_length_angstrom": 2.14}}, "formation_energy_in_r2scan_ev": {"mean": 4.8, "standard_deviation": 0.37, "sites": 6}}, {"charge": "−2", "sites_by_where_its_carriers_lie": {"on or beside the defect": 5, "some trapped elsewhere in the film": 1}, "sites_where_it_is_the_lowest_of_the_charges_tried_somewhere_in_the_gap": 6, "sites_by_unpaired_electrons": {"2": 6}, "sites_by_element_with_most_spin": {"Ti": 6}, "the_guests_spin_and_bonds_are_of": "the 5 of these sites with no carrier elsewhere", "spin_on_the_added_Ti_where_the_state_has_unpaired_electrons": {"mean": 1.59, "standard_deviation": 0.1, "sites": 5}, "bonds_of_the_added_Ti": {"O": {"mean_number": 6.4, "mean_length_angstrom": 2.22}}, "formation_energy_in_r2scan_ev": {"mean": 9.18, "standard_deviation": 0.3, "sites": 6}}], "film": {"cells": 6, "atoms_in_a_cell": {"Al": 28, "Hf": 14, "O": 70}, "atoms_of_all_its_cells_by_number_of_bonds_in_r2scan": {"Al": {"4": 67, "5": 84, "6": 17}, "Hf": {"5": 4, "6": 35, "7": 39, "8": 6}, "O": {"2": 12, "3": 315, "4": 93}}, "density_in_r2scan_rvv10_g_per_cm3": 5.79, "static_dielectric_constant_in_r2scan": 13.41, "electronic_dielectric_constant_in_r2scan": 3.41, "gap_in_hse06_ev": 5.73, "gap_in_r2scan_ev": 4.59, "cells_found_to_trap_one_hole_stably_with_nothing_added_in_hse06": "6 of 6", "level_of_that_hole_above_valence_edge_in_hse06_ev": {"mean": 0.83, "standard_deviation": 0.22, "sites": 6}, "cells_found_to_trap_one_electron_stably_with_nothing_added_in_hse06": "6 of 6", "level_of_that_electron_above_valence_edge_in_hse06_ev": {"mean": 5.22, "standard_deviation": 0.3, "sites": 6}}, "run_times": ["a batch of r²SCAN relaxations in our DFT code, 91 runs (112 atoms): 14 to 1,084 s each on 16 vCPUs (AMD EPYC, Intel Xeon).", "a batch of r²SCAN single points in our DFT code, 6 runs (112 atoms): 10 to 14 s each on 16 vCPUs (AMD EPYC).", "a batch of HSE06 relaxations in our DFT code, 38 runs (112 atoms): 87 to 2,674 s each on 16 vCPUs (AMD EPYC).", "a batch of HSE06 single points in our DFT code, 12 runs (112 atoms): 27 to 1,038 s each on 16 vCPUs (AMD EPYC)."]}